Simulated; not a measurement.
{"material": "amorphous In₆₁Sn₃₉ oxide", "family": "amorphous oxide semiconductors", "design": {"base": "In", "second": "Sn", "second_percent": 39, "third": null, "third_percent": 0, "fourth": null, "fourth_percent": 0}, "nominal_atomic_percent": {"In": 22.63, "O": 62.89, "Sn": 14.47}, "method": "One cell of this glass, which learned potentials quenched from the melt and DFT then relaxed. One cell's values scatter about the glass's. Springs kept the hot anions from pairing. So fast a quench leaves more disorder than a real glass has, and the composition may really crystallise or unmix. VASP then calculated the cells in r²SCAN+rVV10 at one k-point, without spin. A cell counts as relaxed if no force is over 0.15 eV/Å. A learned potential proposes how the ions follow a strain or a field, and directions in which it slides are pinned. That can leave one cell's modulus a fifth too high. The moduli are Voigt's averages, an upper bound. Neighbours are counted within 1.32 times the cation's usual distance to its three nearest anions, and their means are over the cations. The mean bond length averages each kind of bond's median. The formation energy is from the elements' crystals and molecules, whose runs had their own cutoff and k-meshes, with no correction. The electrons' responses are plain r²SCAN's. The spectrum is of independent electrons on a finer mesh, with the empty bands raised by HSE06's shift. Tauc's line is fitted where α is 30,000 to 200,000 per cm, and no gap is given where it ends well below the cells' lowest transitions. The index is at 633 nm, from ε∞ in a finite field, with that spectrum's dispersion.", "check_against_measurements": {"summary": "Against measurements on dense films and bulk glasses of oxides and oxynitrides, this method's mean error, and its root-mean-square error in a change, were: density 1% low and 5% (45 cases); Young's modulus 18% low and 21% (29 cases); index 1% high and 3% (34 cases); dielectric constant κ 3% low and 37% (76 cases); Tauc gap 13% low and 23% (31 cases, and 1 with no value). Over amorphous materials of all sorts, they were 1% high and 2% for 50 bond lengths, and 1% high and 13% for 53 coordination numbers. No formation energy or thermal conductivity was compared.", "properties": {"density": {"bar": "met", "least_change_taken_as_resolved": "12%"}, "Young's modulus": {"bar": "missed, with an error in a change of 21% (23% among films), against a bar of 11% and 64% for predicting no change", "least_change_taken_as_resolved": "26%"}, "refractive index": {"bar": "missed, with an error in a change of 4.1% among films, against a bar of 3.5% and 19% for predicting no change", "least_change_taken_as_resolved": "7%"}, "dielectric constant κ": {"bar": "missed, with an error in a change of 37% (45% among films), against a bar of 15% and 90% for predicting no change", "least_change_taken_as_resolved": "57%"}, "mean bond length": {"bar": "missed, with an error in a change of 2.7% among films, against a bar of 2% and 22% for predicting no change", "least_change_taken_as_resolved": "4%"}, "mean coordination number": {"bar": "missed, with an error in a change of 13% (15% among films), against a bar of 10% and 69% for predicting no change", "least_change_taken_as_resolved": "17%"}}}, "atoms_in_the_cell": {"In": 22, "O": 61, "Sn": 14}, "density_g_per_cm3": 6.883, "youngs_modulus_gpa": 110.476, "mean_coordination": 5.778, "mean_bond_length_angstrom": 2.122, "formation_energy_ev_per_atom": -1.78, "bulk_modulus_gpa": 104.755, "shear_modulus_gpa": 41.713, "failures": [], "structure_from_the_learned_potential": {"cubic_cell_side_angstrom": 10.777, "positions_angstrom": {"In": [[1.529, 1.35, 6.299], [0.19, 6.46, 10.142], [5.419, 6.507, 5.241], [0.351, 4.555, 2.283], [3.097, 4.295, 3.863], [6.651, 0.192, 0.803], [1.742, 7.618, 2.049], [8.894, 1.561, 3.852], [3.447, 2.469, 0.988], [9.807, 9.765, 5.538], [7.413, 2.923, 8.62], [8.766, 3.382, 0.734], [5.195, 7.191, 1.908], [6.671, 9.681, 3.861], [6.653, 10.13, 6.9], [4.804, 8.266, 9.449], [4.413, 1.248, 4.455], [1.186, 1.34, 3.022], [10.233, 4.284, 6.828], [8.148, 6.505, 3.291], [0.568, 3.134, 9.377], [4.159, 0.901, 8.894]], "O": [[5.356, 2.613, 8.846], [2.432, 9.057, 0.633], [5.279, 9.996, 8.431], [10.036, 2.56, 2.368], [8.316, 10.022, 10.485], [10.534, 7.474, 1.201], [3.813, 5.187, 8.214], [0.843, 7.775, 6.749], [0.116, 9.152, 9.477], [5.706, 2.232, 5.815], [7.914, 10.752, 5.18], [1.274, 8.385, 4.074], [8.67, 9.179, 7.453], [1.724, 5.873, 3.251], [1.958, 3.295, 2.304], [2.195, 0.847, 1.232], [2.893, 7.843, 8.535], [2.526, 3.297, 10.056], [0.999, 5.433, 8.556], [10.709, 0.673, 4.563], [3.714, 8.308, 2.871], [7.083, 2.228, 0.92], [3.426, 1.865, 7.194], [4.582, 0.765, 0.23], [2.423, 10.159, 6.298], [6.616, 7.264, 8.908], [1.219, 5.297, 5.789], [5.439, 0.124, 2.663], [5.322, 9.05, 0.658], [5.035, 10.06, 5.245], [0.022, 10.671, 7.234], [8.089, 10.315, 2.415], [7.421, 4.372, 10.124], [0.913, 2.936, 7.34], [7.074, 5.409, 4.708], [7.2, 2.776, 3.529], [2.286, 10.737, 9.13], [2.118, 6.162, 0.382], [2.446, 2.255, 4.643], [9.038, 2.968, 5.586], [2.895, 10.676, 3.515], [4.761, 3.988, 0.554], [3.561, 7.336, 5.776], [6.365, 7.684, 3.571], [7.784, 0.87, 8.149], [10.491, 4.467, 0.287], [10.56, 1.144, 9.966], [9.362, 6.14, 6.405], [7.771, 7.568, 1.269], [9.397, 8.087, 4.368], [4.186, 4.702, 5.621], [4.879, 5.383, 2.969], [6.619, 4.311, 7.182], [4.482, 2.711, 2.914], [5.032, 6.488, 10.708], [7.56, 5.05, 1.751], [6.674, 7.911, 6.306], [10.771, 10.239, 1.652], [9.406, 3.47, 8.619], [9.039, 6.746, 9.365], [9.907, 5.508, 3.665]], "Sn": [[8.131, 7.217, 7.537], [0.2, 6.803, 4.861], [3.812, 10.132, 1.669], [3.102, 9.045, 4.776], [9.38, 10.626, 8.817], [3.514, 5.098, 10.22], [1.54, 9.291, 7.903], [6.031, 3.759, 2.139], [1.08, 10.496, 10.766], [4.618, 3.487, 7.176], [7.178, 3.58, 5.381], [7.375, 6.269, 10.499], [9.22, 9.057, 1.27], [2.321, 6.283, 7.217]]}}, "structure_relaxed_by_dft": {"cubic_cell_side_angstrom": 10.76, "positions_angstrom": {"In": [[1.517, 1.347, 6.287], [0.191, 6.481, 10.11], [5.41, 6.496, 5.222], [0.351, 4.563, 2.264], [3.084, 4.292, 3.857], [6.64, 0.194, 0.799], [1.742, 7.61, 2.05], [8.877, 1.532, 3.823], [3.445, 2.463, 0.984], [9.796, 9.742, 5.528], [7.393, 2.92, 8.618], [8.755, 3.378, 0.72], [5.194, 7.18, 1.904], [6.657, 9.663, 3.865], [6.634, 10.114, 6.892], [4.787, 8.256, 9.437], [4.395, 1.256, 4.478], [1.178, 1.355, 3.015], [10.237, 4.263, 6.81], [8.142, 6.488, 3.289], [0.561, 3.131, 9.376], [4.141, 0.905, 8.871]], "O": [[5.336, 2.617, 8.841], [2.432, 9.043, 0.629], [5.252, 9.977, 8.408], [10.023, 2.556, 2.355], [8.306, 9.995, 10.476], [10.512, 7.456, 1.215], [3.816, 5.178, 8.2], [0.833, 7.762, 6.732], [0.119, 9.109, 9.471], [5.722, 2.237, 5.812], [7.902, 10.733, 5.184], [1.266, 8.38, 4.074], [8.655, 9.152, 7.444], [1.725, 5.873, 3.245], [1.956, 3.305, 2.278], [2.185, 0.85, 1.225], [2.884, 7.83, 8.519], [2.529, 3.284, 10.025], [1.007, 5.433, 8.537], [10.693, 0.662, 4.555], [3.712, 8.299, 2.872], [7.075, 2.223, 0.919], [3.449, 1.839, 7.13], [4.574, 0.763, 0.222], [2.408, 10.138, 6.292], [6.592, 7.254, 8.882], [1.231, 5.282, 5.77], [5.437, 0.124, 2.661], [5.318, 9.037, 0.657], [5.019, 10.044, 5.249], [0.012, 10.655, 7.231], [8.086, 10.312, 2.426], [7.387, 4.368, 10.111], [0.935, 2.929, 7.35], [7.063, 5.389, 4.691], [7.193, 2.763, 3.531], [2.275, 10.724, 9.112], [2.115, 6.162, 0.378], [2.416, 2.273, 4.631], [9.055, 2.944, 5.57], [2.886, 10.669, 3.511], [4.756, 3.989, 0.564], [3.552, 7.323, 5.77], [6.357, 7.669, 3.566], [7.753, 0.863, 8.147], [10.475, 4.476, 0.273], [10.531, 1.133, 9.956], [9.354, 6.121, 6.388], [7.75, 7.553, 1.261], [9.373, 8.077, 4.336], [4.172, 4.704, 5.617], [4.867, 5.379, 2.972], [6.624, 4.323, 7.176], [4.475, 2.702, 2.923], [5.019, 6.476, 10.692], [7.564, 5.031, 1.757], [6.654, 7.901, 6.284], [10.759, 10.223, 1.661], [9.386, 3.461, 8.605], [9.021, 6.726, 9.34], [9.898, 5.485, 3.668]], "Sn": [[8.109, 7.193, 7.511], [0.198, 6.79, 4.855], [3.808, 10.122, 1.67], [3.097, 9.035, 4.772], [9.354, 10.602, 8.803], [3.508, 5.089, 10.203], [1.528, 9.271, 7.891], [6.024, 3.75, 2.148], [1.075, 10.476, 10.75], [4.62, 3.484, 7.161], [7.2, 3.574, 5.382], [7.359, 6.264, 10.469], [9.204, 9.041, 1.294], [2.327, 6.267, 7.197]]}}, "run_times": ["melt and quench on the learned potential PET-MAD-S 1.6 (with VASP's single points, to correct its pressure), 6 runs (97 atoms): 2,542 to 6,738 s each on 16 vCPUs (AMD EPYC, Intel Xeon).", "r²SCAN+rVV10 relaxation in VASP, 6 runs (97 atoms): 563 to 2,269 s each on 16 vCPUs (AMD EPYC).", "r²SCAN response to a field in VASP, 4 runs (97 atoms): 1,902 to 3,291 s each on 16 vCPUs (AMD EPYC, Intel Xeon).", "r²SCAN+rVV10 force constants in VASP, 4 runs (97 atoms): 699 to 1,350 s each on 16 vCPUs (AMD EPYC, Intel Xeon).", "r²SCAN+rVV10 elastic constants in VASP, 6 runs (97 atoms): 1,122 to 2,134 s each on 16 vCPUs (AMD EPYC, Intel Xeon).", "HSE06 levels in VASP, 4 runs (97 atoms): 196 to 470 s each on 16 vCPUs (AMD EPYC, Intel Xeon).", "r²SCAN optical spectrum in VASP, 4 runs (97 atoms): 1,245 to 1,926 s each on 16 vCPUs (AMD EPYC, Intel Xeon)."]}